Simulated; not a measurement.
{"formula": "SrZnOS", "space_group": "Cmc2_1", "property": "piezoelectric response", "method": {"name": "r²SCAN, from the Berry phases and stresses of strained cells, the Born charges and the vibrations at Γ, at 0 K", "program": "dft", "known_error": "In our tests of r²SCAN on three crystals like wurtzite, d₃₃ was 2 to 20% from the measured one, and a soft crystal's coefficients, or those whose electrons' and atoms' parts largely cancel, can be much further off."}, "notes": ["The coefficients are the independent ones of one domain, in Voigt's notation, with x along a and y in the plane of a and b. e is for a held strain, and d for a free crystal. Both change sign in the inverted crystal.", "The remaining notes are on the crystal's structure and ground state.", "The gap in r²SCAN is typically 20 to 30% too narrow, by our tests."], "structure": {"cell": {"a": 3.917, "b": 13.339, "c": 5.969}, "sites": [["Sr", "4a", 0, 0.1511, 0], ["Zn", "4a", 0, 0.4325, 0.076], ["O", "4a", 0, 0.4454, 0.4052], ["S", "4a", 0, 0.1664, 0.4978]], "relaxed_in": "r²SCAN", "starting_structure": "a calculated one from the Open Quantum Materials Database"}, "values": {"largest_longitudinal_e_C_per_m2": 0.42, "largest_longitudinal_d_pC_per_N": 6.8, "largest_shear_d_pC_per_N": 14.2, "size_of_hydrostatic_d_pC_per_N": 3.0, "largest_longitudinal_g_mV_m_per_N": 79.3, "largest_thickness_coupling_k2_percent": 2.2, "largest_shear_thickness_coupling_k2_percent": 5.9, "largest_clamped_film_e31f_C_per_m2": 0.51, "largest_harvesting_figure_GPa": 3.0, "e_C_per_m2": {"e15": -0.31, "e24": -0.38, "e31": -0.2, "e32": -0.35, "e33": 0.04}, "d_pC_per_N": {"d15": -13.9, "d24": -14.2, "d31": -0.1, "d32": -4.2, "d33": 1.3}, "elastic_constants_GPa": {"C11": 122, "C12": 53.6, "C13": 25.9, "C22": 94.8, "C23": 37.6, "C33": 148, "C44": 27.1, "C55": 22.4, "C66": 43.2}}, "ground_state": {"method": "r²SCAN", "program": "dft", "energy_above_hull_meV_per_atom": 9, "magnetic_order": "none"}, "notes_on_the_results": {"notes": ["The longitudinal e is largest in size along (x, y, z) = (0.00, 0.82, 0.57), at −0.42 C/m². Of that, +0.14 comes from the electrons with the atoms held, and −0.56 from the atoms' shifts.", "A plate's most nearly longitudinal thickness vibration has a coupling k² of up to 2.2%, with the plate's normal along (x, y, z) = (0.00, 0.85, 0.53). Along it, the static permittivity with the cell held is 9.3, and the stiffness against stretching is 98 GPa. A shear thickness vibration's k² is up to 5.9%, with the normal along b. Its motion is along (x, y, z) = (0.00, 0.00, 1.00), with an e of 0.38 C/m² in size and a stiffness at zero field of 27.1 GPa. The static permittivity along that normal is 9.8.", "In a film that its substrate holds in the plane, the transverse coefficient e₃₁,f, which is the charge on its faces for a stretch in the plane, is up to 0.51 C/m² in size, with the film's normal along (x, y, z) = (0.00, 0.91, 0.42). With that normal, e₃₁,f is +0.51 C/m² for a stretch along (x, y, z) = (0.00, −0.42, 0.91), against +0.06 for one across that. Of the +0.51, −0.31 comes from the electrons with the atoms held, and +0.82 from the atoms' shifts. The harvesting figure e₃₁,f²/ε is up to 3.0 GPa, with the normal along (x, y, z) = (0.00, 0.90, 0.43), where the film's relative permittivity is 9.7.", "In size, the largest longitudinal d is 6.8 pC/N, along (x, y, z) = (0.00, 0.83, 0.56). The largest voltage coefficient g of a plate with electrodes on its faces, which is d over the free crystal's permittivity, both along its normal, is 79.3 mV m/N, along (x, y, z) = (0.00, 0.81, 0.58). The largest shear coefficient of any cut is 14.2 pC/N in size, with the field along b, and the shear in a plane that contains the field. The hydrostatic coefficient, which is the polarisation that an equal pressure on all sides gives, is 3.0 pC/N in size. For a field along the polar axis, in whichever sense gives the larger result, the least of the three principal strain coefficients is −1.3 pC/N.", "The remaining notes are on the crystal's structure and ground state.", "The crystal lies 9 meV per atom above another structure of this formula, one from OQMD in space group P6_3mc."]}, "run_times": {"this_property": ["r²SCAN DFPT Γ-point phonons, permittivity and Born charges with their ground state (8 atoms, 60 k-points, further k-points of its own for the field's response): 18 s on 16 vCPUs (AMD EPYC).", "r²SCAN single point with Berry-phase polarisation, 7 runs (8 atoms, 245 k-points): 9 to 12 s each on 4 vCPUs (AMD EPYC), summing to 73 s.", "Together these used 9.7 vCPU-minutes."]}}